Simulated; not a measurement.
{"formula": "LiPuNb2N4", "space_group": "P2/m", "property": "band gap", "method": {"name": "HSE06, without phonons or spin–orbit coupling", "program": "dft", "known_error": "In our tests HSE06 left no gap in two magnets that are measured to have one of about 1 eV or more."}, "notes": ["The calculation keeps the crystal's symmetry, so it could miss a gap that needs orbitals or charges to order, or atoms to pair.", "The remaining notes are on the crystal's structure and ground state.", "A partly filled 5f shell has several states in r²SCAN, and a calculation can end in one that is up to 0.1 eV per atom above the lowest, with another gap and another ranking of the magnetic orders. In our tests, r²SCAN's volumes for metals with moments on plutonium ran from 6% too small to 10% too large.", "The ground state's moments on plutonium are the spins alone, without the orbital moments that spin–orbit coupling brings. The real moments on plutonium, and their order, may be quite different, and in many such metals they vanish.", "DFT can miss strong correlation in the 5f bands of plutonium, so the real states at the Fermi level may be quite different.", "r²SCAN can give a metal moments that are too large, or that the real one lacks, and can choose the wrong order."], "structure": {"cell": {"a": 5.386, "b": 3.174, "c": 5.659, "beta": 107.8}, "sites": [["Li", "1a", 0, 0, 0], ["Pu", "1e", 0.5, 0.5, 0], ["Nb", "1f", 0, 0.5, 0.5], ["Nb", "1g", 0.5, 0, 0.5], ["N", "2m", 0.2298, 0, 0.7279], ["N", "2n", 0.2633, 0.5, 0.2815]], "relaxed_in": "r²SCAN", "starting_structure": "a calculated one from the Alexandria database"}, "values": {"band_gap_eV": 0.0}, "ground_state": {"method": "r²SCAN", "program": "dft", "energy_above_hull_meV_per_atom": 34, "band_gap_eV": 0.0, "band_gap_with_spin_orbit_eV": 0.0, "magnetic_order": "antiferromagnetic"}, "run_times": {"this_property": ["HSE06 single point with band energies, 2 runs (16 atoms, 84 k-points, bands at 12 k-points, spin-polarised): 14 to 18 min each on 16 vCPUs (Intel Xeon).", "PBEsol+U single point, 3 runs (16 atoms, 18 k-points, spin-polarised): 13 to 44 s each on 4 vCPUs (Intel Xeon), summing to 75 s.", "PBEsol+U search for the lowest filling of the orbitals (16 atoms, 18 k-points, spin-polarised, light settings): 1.8 min on 4 vCPUs (Intel Xeon).", "Together these used 8.6 vCPU-hours."]}}